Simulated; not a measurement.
{"formula": "RbLiUSe3", "space_group": "P2_1/m", "property": "band gap", "method": {"name": "HSE06, without phonons or spin–orbit coupling", "program": "dft", "known_error": "We have no test on such magnets, and in our tests on four magnetic dioxides of actinides HSE06 missed the measured gap by 0.3 eV on average."}, "notes": ["The least direct gap is taken within one spin.", "HSE06's band edges were sought on its k-mesh, at points where the ground state's bands lie at or near their edges, and where its own levels pointed to a narrower gap. So a place that symmetry doesn't fix is usually taken from those bands, and is only rough.", "HSE06 with spin–orbit coupling isn't set up here for magnets.", "Spin–orbit coupling, which is left out, splits a partly filled f shell, and may change this gap markedly.", "Coordinates of k are in the reciprocal axes of the conventional cell.", "The remaining notes are on the crystal's structure and ground state.", "A partly filled 5f shell has several states in r²SCAN, and a calculation can end in one that is up to 0.1 eV per atom above the lowest, with another gap and another ranking of the magnetic orders.", "The ground state's moments on uranium are the spins alone, without the orbital moments that spin–orbit coupling brings. The real moments on uranium, and their order, may be quite different, or they may vanish.", "r²SCAN puts the filled 5f levels of uranium too high and the empty ones too low, which can close a gap, and then makes its magnetic order unreliable.", "r²SCAN+rVV10 can give a metal moments that are too large, or that the real one lacks, and can choose the wrong order."], "caution": "Some of these results are doubtful; see the notes after them.", "structure": {"cell": {"a": 9.094, "b": 4.272, "c": 9.583, "beta": 107.07}, "sites": [["Rb", "2e", 0.2091, 0.25, 0.2556], ["Li", "2e", 0.0798, 0.25, 0.5945], ["U", "2e", 0.6811, 0.25, 0.1548], ["Se", "2e", 0.1231, 0.25, 0.8698], ["Se", "2e", 0.5348, 0.25, 0.8452], ["Se", "2e", 0.7937, 0.25, 0.4544]], "relaxed_in": "r²SCAN+rVV10", "starting_structure": "a calculated one from the Alexandria database"}, "values": {"band_gap_eV": 2.29, "gap_type": "indirect", "valence_top_at": "zone-boundary point k = (0, 0, 0.5)", "conduction_bottom_at": "near k = (0, 0.25, 0)", "least_direct_gap_eV": 2.32, "least_direct_gap_at": "Γ", "band_gap_with_spin_orbit_eV": null}, "ground_state": {"method": "r²SCAN+rVV10", "program": "dft", "energy_above_hull_meV_per_atom": 24, "band_gap_eV": 0.0, "band_gap_with_spin_orbit_eV": 0.0, "magnetic_order": "ferromagnetic", "kind_of_order_is_decided_in_this_method": false}, "notes_on_the_results": {"notes": ["Both edges belong to the majority spin.", "HSE06's state is the lower of two that were found with the d or f orbitals filled differently, by 3 meV per atom.", "The structure was relaxed as a metal's, since r²SCAN+rVV10 leaves it no gap.", "The remaining notes are on the crystal's structure and ground state.", "The crystal lies 24 meV per atom above another structure of this formula, one from OQMD in space group Cmcm.", "The magnetic order is undecided, since the lowest states are too close to rank with confidence."]}, "run_times": {"this_property": ["HSE06 single point with band energies (12 atoms, 48 k-points, bands at 8 k-points, spin-polarised): 53 min on 16 vCPUs (Intel Xeon).", "HSE06 single point with band energies (12 atoms, 48 k-points, bands at 8 k-points, spin-polarised): 25 min on 32 vCPUs (Intel Xeon).", "PBEsol+U single point, 2 runs (12 atoms, 8 k-points, spin-polarised): 17 s to 4.0 min each on 4 vCPUs (Intel Xeon).", "PBEsol+U search for the lowest filling of the orbitals (12 atoms, 8 k-points, spin-polarised, light settings): 4.8 min on 4 vCPUs (Intel Xeon).", "Together these used 28 vCPU-hours."]}}